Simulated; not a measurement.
{"formula": "Pd8Si2S", "space_group": "C2/m", "property": "optical response and colour of a metal", "method": {"name": "r²SCAN", "program": "dft", "known_error": "In our tests on 21 metals, its reflectance near 633 nm missed the measured one by 4 percentage points in the median, but by 19 to 28 in copper, TiN and AuAl₂, and in an earlier test by 38 in VN."}, "notes": ["The spectrum is that of independent particles, without local fields or spin–orbit coupling. The free electrons' damping isn't calculated, but taken as 0.1 eV. The transitions between bands are smeared by 0.1 eV, and their lifetimes, which would smooth peaks and dips, are left out.", "A reflectance is a flat surface's at normal incidence, and the colour is that of its mirror reflection in daylight. They and ε are means over polarisations. The film is free-standing and has that mean ε, and the sunlight is AM1.5G. The sphere is far smaller than the wavelength, and a value for a range is a mean over photon energy.", "The lowest plasmon is taken as the first energy at which ε₁ rises through zero with an ε₂ under 2, or under 5 if that zero is sharp. The strongest peak of energy loss can lie far higher. Over 8 eV ε₁ often grazes zero, so the plasmon can be many eV wide, and another zero could have counted. Its energy hasn't been tested against measurement."], "values": {"unscreened_plasma_energy_of_free_electrons_eV": 3.98, "least_unscreened_plasma_energy_over_polarisations_eV": 3.01, "polarisation_of_plasmon_and_onset": "in the direction in which the crystal conducts best", "lowest_plasmon_eV": 17.22, "interband_onset_eV": null, "reflectance_percent": {"450 nm": 49, "550 nm": 52, "633 nm": 55, "650 nm": 55}, "permittivity_at_633_nm": {"ε1": -1.5, "ε2": 20}, "interband_ε2": {"0.5 eV": 79, "0.75 eV": 39, "1 eV": 23, "1.25 eV": 22, "1.5 eV": 21, "2 eV": 19, "3 eV": 11, "5 eV": 5.9}, "plasmonic_quality_−ε1/ε2_at_633_nm": 0.08, "colour_CIELAB": {"L*": 78, "a*": 1, "b*": 3, "C*": 3}, "sunlight_absorbed_by_an_opaque_piece_percent": 42, "daylight_through_a_10_nm_film_percent": 26, "width_of_hyperbolic_range_eV": 0.0, "absorption_of_a_small_sphere_in_water_um2_per_um3": {"400 to 700 nm": 18, "700 to 1350 nm": 6.3}, "mean_interband_ε2_from_800_to_2500_nm": 32}, "structure": {"cell": {"a": 14.679, "b": 3.942, "c": 5.823, "beta": 107.39}, "sites": [["Pd", "4i", 0.0923, 0, 0.4629], ["Pd", "4i", 0.1717, 0, 0.9696], ["Pd", "4i", 0.2932, 0, 0.6794], ["Pd", "4i", 0.4668, 0, 0.2211], ["Si", "4i", 0.3184, 0, 0.3013], ["S", "2a", 0, 0, 0]], "relaxed_in": "r²SCAN", "starting_structure": "a calculated one from the Alexandria database"}, "ground_state": {"method": "r²SCAN", "program": "dft", "energy_above_hull_meV_per_atom": 53, "magnetic_order": "none"}, "notes_on_the_results": {"notes": ["The free electrons' plasma energy is 3.98 eV (4.6 along b, 4.2 along c and 3.0 perpendicular to the bc plane). The plasmon is given for light polarised in the direction in which the crystal conducts best. That polarisation's ε₁ first rises through zero at 1.48 eV, but with an ε₂ of 18 that is too damped to count as a plasmon. The lowest zero that is sharp, or has little loss, is the plasmon at 17.22 eV.", "For light polarised in the direction in which the crystal conducts best, the ε₂ of the transitions between bands is already over 1 at 0.3 eV, the lowest energy that is looked at, so no onset is given. A clear window, in which it stays under 1 just above the plasmon, is looked for only where the plasmon lies under 5 eV.", "At 633 nm, by axis, ε is −3.5 + 19i perpendicular to the ab plane, −1.3 + 16i along b and 0.17 + 23i along a. Depending on the polarisation, the reflectance runs from 52 to 56%, a contrast of 5 points by the unrounded values.", "The absorption of a small sphere of it in water has no strong, clear peak between 0.5 and 5 eV, but rises to 71 μm² per μm³ by 5 eV. The sphere's plasmon needs ε₁ near −3.5 and a small ε₂.", "From 4.83 eV to 5.65 eV, ε₁ is negative for one polarisation and positive for another, and that is the widest of several such stretches. But to count as hyperbolic it has to be larger in size than ε₂ in both, and no such range is 0.05 eV wide. Within that stretch it comes nearest at 5.24 eV, where ε is −0.45 + 4.9i at 53° from a and 0.26 + 5.7i at 36° from c."]}, "run_times": {"this_property": ["r²SCAN single point with independent-particle optics (11 atoms, 405 k-points, 171 bands, k·p interpolation between the k-points): 66 s on 16 vCPUs (AMD EPYC)."]}}